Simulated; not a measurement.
{"formula": "NiNbON", "space_group": "P4/nmm", "property": "relaxed structure and formation energy", "method": {"name": "r²SCAN", "program": "dft", "known_error": "On compounds other than oxides and halides in our tests, it missed measured formation enthalpies by 0.06 eV per atom and volumes by 1.6% on average. Its competing phases and elements may have used any of our builds. Put on one zero, their energies agreed within 0.13 meV per atom in nine of ten, but about one magnetic run in fifty ended in another state."}, "notes": ["A learned potential took the relaxation's first steps, and DFT finished it. No distortion of lower symmetry was looked for, except any that an order of spins or orbitals brings, so the crystal may be unstable against one.", "The hull is built from a list of measured and predicted phases of these elements, in the same method. Most of those were relaxed by a learned potential and then loosely by DFT, which in a few left the potential's cell as it was.", "In our tests the cohesive energies of 22 transition metals missed by 0.4 eV per atom on average, and a compound carries its elements' errors in proportion.", "The states at the Fermi level are averaged over about 0.1 eV.", "Our list of phases has no other structure of this formula, so none was compared."], "structure": {"origin_choice": 2, "cell": {"a": 3.247, "c": 7.12}, "sites": [["Ni", "2a", 0.75, 0.25, 0], ["Nb", "2c", 0.25, 0.25, 0.3103], ["O", "2b", 0.75, 0.25, 0.5], ["N", "2c", 0.25, 0.25, 0.7992]], "relaxed_in": "r²SCAN", "before_relaxation": {"source": "a calculated one from the Open Quantum Materials Database", "space_group": "P4/nmm", "origin_choice": 2, "cell": {"a": 3.245, "c": 7.035}, "sites": [["Ni", "2a", 0.75, 0.25, 0], ["Nb", "2c", 0.25, 0.25, 0.3048], ["O", "2b", 0.75, 0.25, 0.5], ["N", "2c", 0.25, 0.25, 0.8118]]}}, "values": {"formation_energy_eV_per_atom": -0.832, "energy_above_hull_meV_per_atom": 659, "cohesive_energy_eV_per_atom": 5.51, "band_gap_eV": 0.0, "states_at_fermi_level_per_eV_per_atom": 0.36, "unenhanced_sommerfeld_coefficient_mJ_per_K2_per_mol_of_atoms": 0.85, "density_g_per_cm3": 8.03, "volume_Å3_per_atom": 9.38, "magnetic_order": "none", "dimensions_of_bonding": 3, "is_polar": false, "nearest_neighbours_Å": {"Nb–O": 2.11, "Ni–N": 2.16}, "neighbours": {"Ni": "4 N at 2.16 Å, 4 Ni at 2.30 Å and 4 Nb at 2.74 Å [NiN₄ tetrahedron, angles 97 to 116°]", "Nb": "4 O at 2.11 Å, 4 N at 2.42 Å and 4 Ni at 2.74 Å", "O": "4 Nb at 2.11 Å", "N": "4 Ni at 2.16 Å and 4 Nb at 2.42 Å"}, "shortest_distances_of_other_pairs_Å": {"Nb–Nb": 3.25}, "lowest_mixture_of_other_formulas": [{"formula": "NbON", "space_group": "P2_1/c", "share_of_atoms": 0.75, "formation_energy_eV_per_atom": -1.989, "structure_is_from": "the Materials Project"}, {"formula": "Ni", "share_of_atoms": 0.25}], "energy_above_that_mixture_meV_per_atom": 659}, "notes_on_the_results": {"notes": ["Through its 4 N, Ni shares edges with 4 Ni and 4 Nb, and corners with 4 Ni (Ni–N–Ni 97°) and 8 Nb. Through its 4 O and 4 N, Nb shares faces with 4 Nb, edges with 4 Ni and 4 Nb, and corners with 8 Ni and 4 Nb.", "The formation energy is relative to ferromagnetic fcc Ni, bcc Nb, O₂ molecules and N₂ molecules.", "Weak moments appear on a coarse mesh of k-points, but not on the finest."]}, "run_times": {"relaxation_and_ground_state": ["The learned potential PET-OMat, first guess at the structure, which DFT may not use (8 atoms): 17 s on 4 vCPUs (Intel Xeon).", "r²SCAN single point, 19 runs: from 6 s (8 atoms, 432 k-points, light settings) to 46 s (8 atoms, 1,152 k-points, spin-polarised) on 4 vCPUs (AMD EPYC), summing to 5.0 min.", "r²SCAN single point, 4 runs (16 atoms, spin-polarised, light settings): from 10 s (243 k-points) to 12 s (216 k-points) on 16 vCPUs (AMD EPYC), summing to 44 s.", "r²SCAN relaxation (8 atoms, 486 k-points, spin-polarised, 7 steps): 12 s on 16 vCPUs (AMD EPYC).", "r²SCAN single point with band energies (8 atoms, 576 k-points, bands at 270 k-points): 16 s on 4 vCPUs (AMD EPYC).", "Together these used 37 vCPU-minutes."]}}